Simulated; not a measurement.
{"formula": "Mn3SnN", "space_group": "Pm-3m", "property": "pair of antisites", "of": {"defect": "Mn and Sn on each other's sites", "charge": 0}, "method": {"name": "r²SCAN supercell, relaxed in a fixed cell", "program": "dft", "known_error": "It wasn't checked against measurement; in our tests larger cells changed it by up to 0.52 eV, and may change it by more where the two atoms aren't neighbours or leave their sites."}, "notes": ["Two nearby atoms of unlike elements, from among Mn and Sn, were exchanged in an antiferromagnetic supercell of 60 atoms that repeats every 10.0 Å, and all atoms were relaxed in the fixed cell.", "The values leave out spin–orbit coupling.", "The remaining notes are on the crystal's structure and ground state.", "A non-collinear magnetic order, of which none was calculated, may be lower.", "r²SCAN can give a metal moments that are too large, or that the real one lacks, and can choose the wrong order.", "r²SCAN's large moments on Mn made several metals' volumes over 5% too large in our tests."], "caution": "The crystal's structure or ground state is in some doubt; see the notes after the results.", "values": {"energy_to_exchange_two_nearby_atoms_eV": 3.17}, "structure": {"cell": {"a": 4.087}, "sites": [["Mn", "3c", 0, 0.5, 0.5], ["Sn", "1a", 0, 0, 0], ["N", "1b", 0.5, 0.5, 0.5]], "relaxed_in": "r²SCAN", "starting_structure": "a measured one from the Crystallography Open Database"}, "ground_state": {"method": "r²SCAN", "program": "dft", "energy_above_hull_meV_per_atom": 0, "magnetic_order": "antiferromagnetic", "kind_of_order_is_decided_in_this_method": false}, "notes_on_the_results": {"notes": ["The cheapest pair is Mn–Sn (2.85 Å), whose exchange takes 3.17 eV.", "The mean distance to the atoms that were nearest to each site goes from 2.04 to 2.36 Å with Sn on Mn's site (2 N) and from 2.89 to 2.86 Å with Mn on Sn's site (1 Sn and 11 Mn, which end at 2.71 to 3.04 Å).", "The exchanged atoms' moments: Mn +3.9 μB, against +3.2 on its own site. Each is counted in a sphere whose size follows the atom's shortest bond, so part of a change can come from that. It has a net moment of 1.59 μB.", "A learned potential (PET-OMat) gave DFT its first guesses, and found no other low minimum by pushing the atoms around this pair, leaving aside any in which it goes back. Also relaxed: Mn–Sn (2.93 Å), 0.06 eV higher.", "The remaining notes are on the crystal's structure and ground state.", "The magnetic order is undecided, since the lowest states are too close to rank with confidence.", "In its magnetic order, a distortion strains the crystal by up to 2.7%, which is averaged out in the structure that is given."]}, "run_times": {"this_property": ["The learned potential PET-OMat, relaxations of a supercell with an antisite pair (60 atoms, 2 defect positions): 43 s on 16 vCPUs (AMD EPYC).", "r²SCAN relaxation in a fixed cell, 4 runs (60 atoms, 3×3×3 k-mesh, spin-polarised, 5 steps): 2.6 to 3.4 min each on 16 vCPUs (AMD EPYC), summing to 12 min.", "r²SCAN single point, 5 runs (spin-polarised): from 85 s (10 atoms, 1,260 k-points) to 9.8 min (60 atoms, 210 k-points) on 16 vCPUs (AMD EPYC), summing to 24 min.", "r²SCAN single point (10 atoms, 162 k-points, spin-polarised): 25 s on 4 vCPUs (AMD EPYC).", "Together these used 9.7 vCPU-hours.", "Its runs, timed or not, include those on the perfect crystal."]}}